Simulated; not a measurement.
{"formula": "TmPd2Sn", "space_group": "Fm-3m", "property": "plasma frequency and Fermi velocity", "method": {"name": "r²SCAN", "program": "Our DFT code and BoltzTraP2 26.3.1", "known_error": "In our tests on 28 metals, its plasma frequencies missed the measured ones by 13% in the median and were mostly too high, most of all in the magnets Fe and FeSn, at 1.7 and 2.6 times the measured."}, "notes": ["BoltzTraP2 interpolated the bands from 624 irreducible k-points. The sums over the Fermi surface are at 300 K, without spin–orbit coupling. The plasma frequency is Drude's, unscreened. All electrons are taken to have one mean free path λ, which isn't calculated. Correlations that make electrons heavier are left out.", "The remaining notes are on the crystal's structure and ground state.", "Tm is calculated as trivalent, with its 4f electrons held in the core, so their moment and levels are left out. Its PAW file is pslibrary's, regenerated with an added f projector that was set by agreement with VASP.", "The ground state's values with spin–orbit coupling are our DFT code's without it, plus the changes that VASP finds in r²SCAN, since our DFT code can't add it with our PAW files that hold 4f electrons in the core."], "values": {"plasma_frequency_eV": 4.76, "rms_fermi_velocity_1e5_m_per_s": 6.21, "resistivity_times_mean_free_path_1e-16_ohm_m2": 14.0}, "structure": {"cell": {"a": 6.681}, "sites": [["Tm", "4a", 0, 0, 0], ["Pd", "8c", 0.25, 0.25, 0.25], ["Sn", "4b", 0.5, 0.5, 0.5]], "relaxed_in": "r²SCAN", "starting_structure": "a measured one from the Crystallography Open Database"}, "ground_state": {"method": "r²SCAN", "program": "our DFT code", "energy_above_hull_meV_per_atom": 0, "magnetic_order_without_4f_moments": "none"}, "run_times": {"this_property": ["Our DFT code, r²SCAN single point with band energies, 7 runs (4 atoms, 9×9×9 k-mesh): from 6 s (bands at 104 k-points) to 15 s (bands at 320 k-points) on 4 vCPUs (AMD EPYC), summing to 74 s.", "BoltzTraP2, band interpolation and Boltzmann transport, 4 runs (4 atoms, 4 bands): from 9 s (45 irreducible k-points) to 13 s (624 irreducible k-points) on 4 vCPUs (Intel Xeon), summing to 41 s.", "Together these used 7.7 vCPU-minutes."]}}